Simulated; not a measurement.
{"formula": "Ta6W5Mn", "space_group": "Immm", "property": "plasma frequency and Fermi velocity", "method": {"name": "r²SCAN", "program": "The DFT code and BoltzTraP2 26.3.1", "known_error": "In our tests on 28 metals, its plasma frequencies missed the measured ones by 13% in the median and were mostly too high, most of all in the magnets Fe and FeSn, at 1.7 and 2.6 times the measured."}, "notes": ["BoltzTraP2 interpolated the bands from 3172 irreducible k-points. The sums over the Fermi surface are at 300 K, without spin–orbit coupling, averaged over magnetic domains. The plasma frequency is Drude's, unscreened. All electrons are taken to have one mean free path λ, which isn't calculated. Correlations that make electrons heavier are left out.", "These are the figures of the magnetic order that is given, and can change much with that order.", "The remaining notes are on the crystal's structure and ground state.", "r²SCAN can give a metal moments that are too large, or that the real one lacks, and can choose the wrong order."], "values": {"plasma_frequency_eV": 4.6, "rms_fermi_velocity_1e5_m_per_s": 4.45, "resistivity_times_mean_free_path_1e-16_ohm_m2": 11.2, "lowest_plasma_frequency_eV": 4.02, "highest_plasma_frequency_eV": 5.46, "resistivity_times_mean_free_path_along_best_axis_1e-16_ohm_m2": 7.92, "resistivity_times_mean_free_path_along_worst_axis_1e-16_ohm_m2": 14.7}, "structure": {"cell": {"a": 4.543, "b": 6.425, "c": 13.656}, "sites": [["Ta", "4g", 0, 0.2477, 0], ["Ta", "8l", 0, 0.251, 0.3329], ["W", "2b", 0, 0.5, 0.5], ["W", "4i", 0, 0, 0.1668], ["W", "4j", 0.5, 0, 0.3362], ["Mn", "2c", 0.5, 0.5, 0]], "relaxed_in": "r²SCAN", "starting_structure": "a calculated one from the Alexandria database"}, "ground_state": {"method": "r²SCAN", "program": "dft", "energy_above_hull_meV_per_atom": 39, "magnetic_order": "antiferromagnetic"}, "notes_on_the_results": {"notes": ["The plasma frequency is 5.46 eV along b, 4.16 along a and 4.02 along c, with a root mean square of 4.60. On their own k-mesh, these sums have 0.68 states per eV and atom at the Fermi level.", "The resistivity times λ is 7.92 × 10⁻¹⁶ Ω m² along b, 13.6 along a and 14.7 along c, with a harmonic mean of 11.2."]}, "run_times": {"this_property": ["r²SCAN single point with band energies, 27 runs (24 atoms, 240 k-points, spin-polarised): from 89 s (bands at 58 k-points) to 2.8 min (bands at 288 k-points) on 16 vCPUs (AMD EPYC), summing to 63 min.", "BoltzTraP2, band interpolation and Boltzmann transport, 4 runs (24 atoms): from 5 s (38 bands, 58 irreducible k-points) to 13 s (42 bands, 1,146 irreducible k-points) on 4 vCPUs (Intel Xeon), summing to 31 s.", "BoltzTraP2, band interpolation and Boltzmann transport (24 atoms, 42 bands, 3,172 irreducible k-points): 29 s on 32 vCPUs (AMD EPYC).", "Together these used 17 vCPU-hours."]}}